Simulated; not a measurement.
{"formula": "La2Rh3Sn", "space_group": "R-3m", "property": "relaxed structure and formation energy", "method": {"name": "r²SCAN", "program": "dft", "known_error": "On alloys and other crystals with few anions or none in our tests, it missed measured formation enthalpies by 0.05 eV per atom and volumes by 1.5% on average. Its competing phases and elements may have used any of our builds. Put on one zero, their energies agreed within 0.13 meV per atom in nine of ten, but about one magnetic run in fifty ended in another state."}, "notes": ["A learned potential took the relaxation's first steps, and DFT finished it. No distortion of lower symmetry was looked for, except any that an order of spins or orbitals brings, so the crystal may be unstable against one.", "The values with spin–orbit coupling rest on a further run, with no atom moved. All the others leave it out.", "The hull is built from a list of measured and predicted phases of these elements, in the same method. Most of those were relaxed by a learned potential and then loosely by DFT, which in a few left the potential's cell as it was.", "In our tests the cohesive energies of 22 transition metals missed by 0.4 eV per atom on average, and a compound carries its elements' errors in proportion.", "The states at the Fermi level are averaged over about 0.1 eV.", "The formation energy is relative to double hcp La, fcc Rh and grey Sn.", "Our list of phases has no other structure of this formula, so none was compared.", "r²SCAN puts grey tin, the reference for Sn, about 0.1 eV per atom too far below white tin, the metal (against the real difference in Mehl et al., arXiv:2010.07168). So a metal's formation energy can be about 0.1 eV too high for each Sn atom, as our fit to measured intermetallics also finds, with a wide scatter. That changes its energy above the hull only where elemental Sn is a competing phase."], "values": {"formation_energy_eV_per_atom": -0.815, "energy_above_hull_meV_per_atom": 18, "cohesive_energy_eV_per_atom": 5.39, "band_gap_eV": 0.0, "states_at_fermi_level_per_eV_per_atom": 0.5, "unenhanced_sommerfeld_coefficient_mJ_per_K2_per_mol_of_atoms": 1.18, "density_g_per_cm3": 9.53, "volume_Å3_per_atom": 20.48, "magnetic_order": "none", "formation_energy_with_spin_orbit_eV_per_atom": -0.814, "band_gap_with_spin_orbit_eV": 0.0, "states_at_fermi_level_with_spin_orbit_per_eV_per_atom": 0.5, "dimensions_of_bonding": 3, "is_polar": false, "nearest_neighbours_Å": {"Rh–Sn": 2.67, "La–Rh": 3.01}, "neighbours": {"La": "9 Rh (3 at 3.01 and 6 at 3.36 Å), 4 La (1 at 3.29 and 3 at 3.49 Å) and 3 Sn at 3.41 Å", "Rh": "2 Sn at 2.67 Å, 4 Rh at 2.93 Å and 6 La (2 at 3.01 and 4 at 3.36 Å)", "Sn": "6 Rh at 2.67 Å and 6 La at 3.41 Å [icosahedron]"}, "lowest_mixture_of_other_formulas": [{"formula": "LaRh2", "space_group": "Fd-3m", "share_of_atoms": 0.5, "formation_energy_eV_per_atom": -0.731, "structure_is_from": "the Materials Project"}, {"formula": "LaRhSn", "space_group": "P-62m", "share_of_atoms": 0.5, "formation_energy_eV_per_atom": -0.937, "structure_is_from": "the Materials Project"}], "energy_above_that_mixture_meV_per_atom": 18}, "structure": {"cell": {"a": 5.86, "c": 12.397}, "sites": [["La", "6c", 0, 0, 0.3674], ["Rh", "9d", 0.5, 0, 0.5], ["Sn", "3a", 0, 0, 0]], "relaxed_in": "r²SCAN", "before_relaxation": {"source": "a calculated one from the Alexandria database", "space_group": "R-3m", "cell": {"a": 5.872, "c": 12.515}, "sites": [["La", "6c", 0, 0, 0.3691], ["Rh", "9d", 0.5, 0, 0.5], ["Sn", "3a", 0, 0, 0]]}}, "notes_on_the_results": {"notes": ["The relaxed crystal is itself among the listed phases, one from Alexandria.", "No lower state came from starting with parallel spins."]}, "run_times": {"relaxation_and_ground_state": ["The learned potential PET-MAD, first guess at the structure, which DFT may not use (6 atoms): 17 s on 4 vCPUs (AMD EPYC).", "r²SCAN single point, 5 runs (6 atoms): from 7 s (7×7×7 k-mesh, light settings) to 13 s (9×9×9 k-mesh) on 4 vCPUs (AMD EPYC), summing to 53 s.", "r²SCAN relaxation (6 atoms, 7×7×7 k-mesh, 6 steps): 18 s on 4 vCPUs (AMD EPYC).", "r²SCAN relaxation (6 atoms, 9×9×9 k-mesh, 5 steps): 12 s on 16 vCPUs (AMD EPYC).", "r²SCAN single point with band energies (6 atoms, 500 k-points, bands at 189 k-points): 22 s on 4 vCPUs (AMD EPYC).", "r²SCAN single point with density of states (6 atoms, 175 k-points, 1,400-point k-mesh for the density of states): 15 s on 4 vCPUs (AMD EPYC).", "r²SCAN+SOC single point with density of states (6 atoms, 175 k-points, 1,400-point k-mesh for the density of states): 16 s on 16 vCPUs (AMD EPYC).", "Together these used 16 vCPU-minutes."]}}